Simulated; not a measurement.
{"formula": "SrZrSi2O7", "space_group": "P2_1/c", "property": "surface energy and band edges", "of": {"face": "(0 1 0)", "termination": "SrZr, with O at 0.52 Å beneath it as cut"}, "method": {"name": "r²SCAN on a slab, with HSE06 for the band edges that are marked so", "program": "dft", "known_error": "In our tests on ten faces, ionisation energies were on average 0.4 eV off in HSE06 and 0.8 in r²SCAN, and up to 1.1 and 1.7 too low (MgO), and seven faces' affinities 0.3 and 0.4 eV off on average, and up to 0.9 and 1.2; the surface energy is untested."}, "notes": ["The band edges are the crystal's own, and leave out the face's states in the gap.", "The cut parts a slightly buckled plane of atoms, and a face that ends in the whole plane can have very different values.", "The cut breaks 11.0 Sr–O (2.60 to 2.98 Å) and 8.2 Zr–O (2.10 to 2.20 Å) bonds per nm², for the two new faces together.", "The slab is bare and stoichiometric. A learned potential (PET-OMat) chose its cut and starting positions, from which r²SCAN relaxed it, with its middle held. A reconstruction may have been missed.", "The remaining notes are on the crystal's structure and ground state.", "The gap in r²SCAN is typically 20 to 30% too narrow, by our tests."], "caution": "Some of these results are doubtful; see the notes after them.", "structure": {"cell": {"a": 7.782, "b": 8.085, "c": 10.087, "beta": 111.87}, "sites": [["Sr", "4e", 0.2168, 0.0181, 0.2052], ["Zr", "4e", 0.2437, 0.0112, 0.7543], ["Si", "4e", 0.1754, 0.7139, 0.9599], ["Si", "4e", 0.4353, 0.2477, 0.5421], ["O", "4e", 0.0251, 0.5921, 0.8498], ["O", "4e", 0.1317, 0.5944, 0.406], ["O", "4e", 0.196, 0.7053, 0.1251], ["O", "4e", 0.3103, 0.2301, 0.8752], ["O", "4e", 0.3285, 0.1345, 0.6176], ["O", "4e", 0.3678, 0.6553, 0.9384], ["O", "4e", 0.4884, 0.079, 0.1296]], "relaxed_in": "r²SCAN", "starting_structure": "a measured one from the Crystallography Open Database", "slab": {"atoms": 132, "thickness_A": 24.3, "surface_cell": {"a": 7.78, "b": 10.09, "gamma": 68.1}}}, "values": {"surface_energy_J_per_m2": 1.38, "ionisation_energy_eV": 5.45, "electron_affinity_eV": -0.07, "ionisation_energy_hse06_eV": 6.23, "electron_affinity_hse06_eV": -0.5, "gap_at_face_eV": 3.11, "filled_surface_states_above_valence_top_eV": 0.61, "empty_surface_states_below_conduction_bottom_eV": 1.81, "tensile_surface_stress_averaged_over_directions_N_per_m": 0.5, "outer_atoms_move_out_from_slab_middle_A": {"Sr": -0.3, "Zr": -0.48}}, "ground_state": {"method": "r²SCAN", "program": "dft", "energy_above_hull_meV_per_atom": 9, "magnetic_order": "none"}, "notes_on_the_results": {"notes": ["Relaxing moves O atoms by up to 1.3 Å, so the values are of a face that has rearranged, and may no longer end as it was cut.", "The surface stress isn't converged with thickness: a thinner slab gives 0.3 N/m."]}, "run_times": {"this_property": ["The learned potential PET-OMat, first guess at the structure, which DFT may not use (44 atoms): 16 s on 4 vCPUs (AMD EPYC).", "The learned potential PET-OMat, screening and relaxations of candidate slabs, 5 runs: from 8 s (at most 128 atoms) to 14 min (at most 200 atoms, 7 faces) on 16 vCPUs, summing to 36 min.", "r²SCAN relaxation in a fixed cell (88 atoms, 4 k-points, cell with vacuum, 6 steps): 2.1 min on 4 vCPUs (Intel Xeon 6975P-C).", "r²SCAN single point, 2 runs: 54 s (44 atoms, 24 k-points) and 68 s (88 atoms, 6 k-points, cell with vacuum) on 4 vCPUs (Intel Xeon).", "r²SCAN relaxation in a fixed cell, 5 runs (cell with vacuum): from 60 s (88 atoms, 6 k-points, 8 steps) to 3.3 min (264 atoms, 2 k-points, 10 steps) on 16 vCPUs, summing to 8.6 min.", "r²SCAN single point, 9 runs: from 11 s (44 atoms, 30 k-points) to 2.2 min (264 atoms, 3 k-points, cell with vacuum) on 16 vCPUs (Intel Xeon), summing to 8.4 min.", "r²SCAN single point (44 atoms, 18 k-points): 25 s on 4 vCPUs (Intel Xeon).", "r²SCAN single point with band energies, 4 runs: from 11 s (44 atoms, 18 k-points, bands at 1 k-point) to 6.6 min (264 atoms, 3 k-points, bands at 10 k-points, cell with vacuum) on 16 vCPUs (Intel Xeon), summing to 11 min.", "r²SCAN single point with band energies (44 atoms, 12 k-points, bands at 1 k-point): 37 s on 4 vCPUs (Intel Xeon).", "HSE06 single point with band energies (44 atoms, 12 k-points, bands at 3 k-points): 59 s on 16 vCPUs (AMD EPYC).", "HSE06 single point, 3 runs (cell with vacuum): from 1.9 min (88 atoms, 4 k-points) to 7.0 min (176 atoms, 2 k-points) on 16 vCPUs (Intel Xeon), summing to 11 min.", "Together these used 21 vCPU-hours.", "These runs were for 3 cuts of its faces together."]}}